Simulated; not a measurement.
{"formula": "Sc2Cr3Si4", "space_group": "P4_12_12", "property": "surface energy and work function", "of": {"face": "(0 0 1)", "termination": "half a plane of Cr, with Sc at 0.37 Å beneath it as cut"}, "method": {"name": "r²SCAN on a slab", "program": "dft", "known_error": "In our r²SCAN tests on four faces of Fe and Ni, work functions were 0.25 to 1.0 eV too low, and Fe's mean surface energy matched measurement; other magnets' are untested."}, "notes": ["The slab was started in the crystal's magnetic order, and no other was tried at the face.", "The surface stress is rough: in our test on one face of a metal, it went from 0.8 to 1.9 N/m with the mesh and the thickness.", "The moments are sizes, for each element's outermost atoms, however deep those lie. Each is within a sphere whose radius is about 0.4 of its atom's shortest bond, so a change in that bond at the face changes the value by that alone.", "The cut leaves half of one plane on each side, and a face that ends in a whole plane can have very different values.", "The cut breaks 16.4 Cr–Si (2.45 to 2.60 Å), 14.1 Sc–Cr (3.02 to 3.16 Å), 14.1 Sc–Si (2.72 to 2.85 Å), 7.0 Sc–Sc (3.24 to 3.41 Å), 4.7 Cr–Cr (2.86 to 2.91 Å) and 4.7 Si–Si (2.45 Å) bonds per nm², for the two new faces together.", "The slab is bare and stoichiometric. A learned potential (PET-OMat) chose its cut and starting positions, from which r²SCAN relaxed it. A reconstruction may have been missed, and no other thickness was tried.", "The remaining notes are on the crystal's structure and ground state.", "r²SCAN can give a metal moments that are too large, or that the real one lacks, and can choose the wrong order."], "caution": "Some of these results are doubtful; see the notes after them.", "values": {"surface_energy_J_per_m2": 2.01, "work_function_eV": 3.76, "tensile_surface_stress_averaged_over_directions_N_per_m": 0.3, "outer_atoms_move_out_from_slab_middle_A": {"Cr": -0.12}, "moment_within_spheres_of_topmost_atoms_μB": {"Cr": 3.5}, "their_moment_within_spheres_in_the_crystal_μB": {"Cr": 2.23}}, "structure": {"cell": {"a": 6.527, "c": 12.246}, "sites": [["Sc", "8b", 0.0046, 0.3368, 0.2195], ["Cr", "4a", 0.1651, 0.1651, 0], ["Cr", "8b", 0.0006, 0.1746, 0.6189], ["Si", "8b", 0.0294, 0.2841, 0.8106], ["Si", "8b", 0.123, 0.7981, 0.9304]], "relaxed_in": "r²SCAN", "starting_structure": "a calculated one from the Open Quantum Materials Database", "slab": {"atoms": 72, "thickness_A": 12.2, "surface_cell": {"a": 9.23, "b": 9.23, "gamma": 90.0}}}, "ground_state": {"method": "r²SCAN", "program": "dft", "energy_above_hull_meV_per_atom": 0, "magnetic_order": "antiferromagnetic"}, "notes_on_the_results": {"notes": ["Those differ slightly, which adds to the error of any difference between the runs, and can by itself fail a check.", "Another cut of this face gives 2.01 J/m², as the mean of its two sides.", "Another cut of this face gives 2.06 J/m², as the mean of its two sides."]}, "run_times": {"this_property": ["The learned potential PET-OMat, first guess at the structure, which DFT may not use (36 atoms): 8 s on 4 vCPUs (AMD EPYC).", "The learned potential PET-OMat, screening and relaxations of candidate slabs, 4 runs: from 61 s (at most 96 atoms, 1 face) to 5.3 min (at most 157 atoms, 9 faces) on 16 vCPUs (AMD EPYC), summing to 11 min.", "r²SCAN relaxation in a fixed cell, 4 runs (spin-polarised, cell with vacuum): from 2.6 min (36 atoms, 36 k-points, 5 steps) to 9.0 min (72 atoms, 18 k-points, 6 steps) on 16 vCPUs (AMD EPYC), summing to 19 min.", "r²SCAN single point, 10 runs (spin-polarised): from 3.4 min (36 atoms, 486 k-points) to 10 min (72 atoms, 45 k-points, cell with vacuum) on 16 vCPUs (AMD EPYC), summing to 58 min.", "r²SCAN relaxation in a fixed cell (72 atoms, 18 k-points, spin-polarised, cell with vacuum, 7 steps): 94 min on 16 vCPUs (AMD EPYC).", "Together these used 48 vCPU-hours.", "These runs were for 5 cuts of its faces together."]}}